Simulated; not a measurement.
{"formula": "Sr2CeO4", "space_group": "Pbam", "property": "band gap under pressure", "method": {"name": "r²SCAN, from cells of slightly less and more volume with the shape and atoms relaxed, at 0 K", "program": "dft", "known_error": "In our tests of r²SCAN on nine mostly stiff crystals without moments, the gap's dE/d ln V was on average 1.0 eV from the measured one and its dE/dP 7 meV per GPa, though a soft crystal's error per GPa can be many times that."}, "notes": ["The remaining notes are on the crystal's structure and ground state.", "The gap in r²SCAN is typically 20 to 30% too narrow, by our tests."], "caution": "Some of these results are doubtful; see the notes after them.", "structure": {"cell": {"a": 6.118, "b": 10.336, "c": 3.617}, "sites": [["Sr", "4g", 0.0637, 0.3207, 0], ["Ce", "2b", 0, 0, 0.5], ["O", "4g", 0.2267, 0.0431, 0], ["O", "4h", 0.1434, 0.8058, 0.5]], "relaxed_in": "r²SCAN", "starting_structure": "a calculated one from the Materials Project"}, "values": {"gap_slope_with_pressure_meV_per_GPa": 9.1, "gap_slope_with_log_volume_eV": -0.92, "least_direct_gap_slope_with_log_volume_eV": -1.21, "hydrostatic_bulk_modulus_GPa": 102}, "ground_state": {"method": "r²SCAN", "program": "dft", "energy_above_hull_meV_per_atom": 0, "band_gap_eV": 2.54, "magnetic_order": "none"}, "notes_on_the_results": {"notes": ["With 2% less and more volume (steps of 0.02 in ln V), and the shape and atoms relaxed, the pressure changes by +2.12 and −1.94 GPa, which is a bulk modulus of 102 GPa. Each 1% of volume changes a by 0.27%, b by 0.52% and c by 0.21%.", "The r²SCAN gap changes by +18 meV when squeezed and by −19 meV when stretched, so dE/d ln V is −0.92 eV and dE/dP is 9.1 meV per GPa.", "The least direct gap changes by +24 meV when squeezed and by −24 meV when stretched, so its dE/d ln V is −1.21 eV and its dE/dP is 11.9 meV per GPa.", "A slope of under 1 eV in the volume is within the method's error, so even its sign is unsure."]}, "run_times": {"this_property": ["r²SCAN relaxation in a fixed cell, 6 runs (14 atoms, 162 k-points): from 23 s (3 steps) to 41 s (6 steps) on 16 vCPUs (AMD EPYC), summing to 3.0 min.", "r²SCAN single point with band energies, 3 runs (14 atoms, 48 k-points, bands at 48 k-points): 26 to 27 s each on 4 vCPUs (AMD EPYC), summing to 80 s.", "Together these used 54 vCPU-minutes."]}}